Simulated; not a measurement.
{"title": "H• breaking the Si–N back bond (to *NH) of (*N)₂(*NH)SiF, from the N side, on β-Si₃N₄(0001) with 6.0 NH₂ and 6.0 NH per nm²", "sort": "a radical's attack on a back bond", "process": "chemical etching, by neutral molecules or atoms in a vacuum, with no ions, light or solvent", "equation": "(*N)₂(*NH)SiF + H(g) → (*N)₂SiF• + *NH₂", "notation": "A star marks an atom that is bound to the rest of the solid, a dot a dangling bond, and (g) one molecule or atom in the gas.", "surface": "β-Si₃N₄(0001) with 6.0 NH₂ and 6.0 NH per nm². On the reacting Si atom, F took the place of NH₂.", "molecules": ["H, hydrogen atom"], "series": [{"series": "A radical breaks one of a surface atom's bonds (the etchant: H; the surface: β-Si₃N₄(0001) with 6.0 NH₂ and 6.0 NH per nm²; the site: 1; the bond: to *NH (a back bond); the atom's end groups: F; the atom's bonds to the solid: 3)", "what_changes": "the atom that the radical attacks", "here": "its neighbour"}, {"series": "A radical breaks one of a surface atom's bonds (the etchant: H; the atom's end groups: F; the atom's bonds to the solid: 3; the atom that the radical attacks: its neighbour; the kind of bond: one to the solid)", "what_changes": "the surface and its site", "here": "β-Si₃N₄(0001) with 6.0 NH₂ and 6.0 NH per nm²; site 1; (*N)₂(*NH)SiF; bond to *NH (a back bond)"}, {"series": "A radical breaks one of a surface atom's bonds (the etchant: H; the surface: β-Si₃N₄(0001) with 6.0 NH₂ and 6.0 NH per nm²; the site: 1; the atom's end groups at first: F; the atom that the radical attacks: its neighbour; the kind of bond: one to the solid; the earlier steps' gas: HF)", "what_changes": "the number of earlier steps on that atom", "here": "0, (*N)₂(*NH)SiF, bond to *NH (a back bond)"}], "method": {"slab": "The slab was cut from the bulk crystal, with five atomic planes. Its lowest layers are held at the bulk's places, and their cut bonds are capped with H. Its top was annealed with the learned potential PET-MAD-S 1.6, and r²SCAN+rVV10 then chose among several forms. For this record DFT relaxed all but the 60 held atoms of the slab's 157 (Si₄₅N₆₈H₄₃F), in a periodic cell of 13.16 by 13.16 Å at 120° (1.50 nm²) that is 22.5 Å high.", "dft": "Plane-wave PAW DFT, with a cutoff of 570 eV (around which the plane waves fade out), the Γ point alone, Gaussian smearing of 0.01 eV and a dipole correction. Each gas is one molecule in a box, at the same cutoff. Structures were converged on r²SCAN+rVV10's own forces, to 0.03 eV/Å unless a doubt says otherwise, by our optimiser, in which a learned potential only chooses the next point. Each energy is then a single point with a search for lower electronic states, magnetic ones included. The values in HSE06-D3(BJ), rev-vdW-DF2 and RPBE are such single points on r²SCAN+rVV10's structures, and not those methods' own minima or saddles. RPBE has no dispersion term, so can put a state that dispersion binds, as it does a large adsorbed molecule, far too high.", "search": "Paths were searched with the potential PET-MAD (PET-MAD-S 1.6, learned from r²SCAN without spin), with D3(BJ) added. From 1 choice of reacting atoms it relaxed 151 poses with the bonds half made, tried to climb from 5 of them to saddles, and drove the bonds from 42 other starts, and found 7 paths, repeats included. 2 of the lowest paths were then tried in DFT. The record gives one that runs downhill from the gas if there is one, and otherwise the lowest, preferring those without side reactions. Each saddle has a negative curvature in DFT, and was followed down on both sides. A lower path, or another reaction altogether, may exist. Any barrier between the gas and the path's start wasn't searched for in DFT. Beside those counts, a second search from 21 new starts, with another learned potential, offered DFT no further path. Paths that begin after some other reaction were refused. That was so for 5 of the first search's tries, so another reaction may come first. The lowest product was also sought by a second search, from new starts. Products with no other broken bond were also sought from every side of the bond. In a further try DFT led the etchant to the bond along 5 open lines, which PET-MAD had helped to choose. On a line, one of the etchant's atoms was held near points 0.2 Å apart while the rest relaxed roughly, and was then let go. Saddles were sought freely from the humps of any line that ended as asked. Of 5 starts, 5 gave the step's new bonds with no other change, and none took the etchant to another atom or bond. That gave no whole path that could be used.", "clusters": "A value “on a cluster” is the slab's in HSE06-D3(BJ), plus the named method's less HSE06-D3(BJ)'s on H13FN5Si3, which is cut from each structure around the reacting atoms, with H on its 9 cut bonds. A gas is its own cluster. Those runs are the DFT code's, all-electron and scalar-relativistic, with the functionals in x2c-TZVPPall with added diffuse functions, and with no counterpoise correction. CCSD(T) is on restricted Hartree–Fock orbitals, with a frozen core and frozen natural orbitals, in x2c-TZVPPall, and MP2 adds the step to x2c-QZVPPall with diffuse functions, without extrapolating. Whatever the cluster leaves out, such as most of a molecule's binding by dispersion, stays the hybrid's.", "zero_point_terms": "They are harmonic, from the vibrations of 8 atoms at and around the reacting bonds, with all the others held.", "warnings": "The optimiser's points go through the program's interface for dynamics, which can warn of a trajectory's energy whenever the search jumps to an unrelated structure. A real change of electronic state at a given structure shows against its single point, and is then listed as a doubt."}, "known_errors": ["For five abstractions of H from silanes and germane by H or Br atoms in the gas, whose measured activation energies are 0.03 to 0.22 eV, r²SCAN+rVV10 and HSE06-D3(BJ) gave no barrier, and CCSD(T) on r²SCAN+rVV10's paths was 67% too low, so all missed our mark. The highest step of one atom's removal didn't predict the measured activation energies of eight whole etches of Si and SiO₂, and missed our mark. Three of those, all by halogens or their atoms, had a stage for which no path to a stable product was found, and the other five were off by 0.8 eV on average (about 80%).", "In a random 44 steps with a whole barrier, a harder search from another seed moved that by a mean 0.04 eV (3%), and lowered no highest saddle by over 0.05 eV, but in two it found only a barrier 0.3 or 0.5 eV (5 or 48%) higher. Of eight with a partial or stray path, it lowered one by 1.05 eV (75% of those barriers' mean). Of 11 with no barrier, it gave a saddle in one. ", "Energies are electronic ones, extrapolated to no smearing, with no zero-point, thermal or entropy terms and no spin–orbit coupling. They hold for this slab and coverage, and the slab's size wasn't varied for this case."], "doubts": ["Semilocal DFT spreads an unpaired electron too widely, which usually lowers a radical's barriers, and can remove them.", "The crystal's own narrow channels run straight through the slab, to its held back.", "Some of these results are doubtful; see the notes after them."], "reacting_bonds": {"mechanism_searched": "The radical binds to N, and the bond parts. An attack on the bond's other atom is another step.", "site_and_mechanism": "directly", "bonds_to_form": ["N99–H158"], "bonds_to_break": ["Si85–N99"]}, "outcome": "No stable product was found. The atoms had to be dragged into the product's bonding, and fell out of it when they were let go. Any saddle among the states only leads to an intermediate on the way.", "values": [{"quantity": "barrier", "definition": "The step has no stable product, and so no barrier.", "eV": null}, {"quantity": "adsorption energy", "definition": "The energy of the path's start less that of the reactants apart. It's negative where the gas binds, before it reacts. Only places near the reacting sites were searched.", "eV": {"r²SCAN+rVV10": -0.15, "CCSD(T) on a cluster": -0.01, "HSE06-D3(BJ)": -0.03, "rev-vdW-DF2": -0.16, "RPBE": 0.11, "ωB97M-V on a cluster": 0.02}, "agreement": "The slab's 3 methods with dispersion agree on the sign, and span 0.13 eV, or 87% of r²SCAN+rVV10's value. RPBE, without dispersion, has the opposite sign to r²SCAN+rVV10.", "zero_point_term_to_add_eV": {"r²SCAN+rVV10": 0.04}}], "notes": ["No rate is given, since the barrier or the vibrations that were calculated don't support one.", "CCSD(T) on a cluster gave no energy for intermediate 1. A closed shell or a doublet on the cluster can't stand for the slab's spin.", "HSE06-D3(BJ)'s values, and those on a cluster that build on them, are less sure, since the program warned of intermediate 1 (density in vacuum).", "rev-vdW-DF2's values are less sure, since the program warned of intermediate 1 (density in vacuum).", "RPBE's values are less sure, since the program warned of intermediate 1 (density in vacuum).", "ωB97M-V on a cluster gave no energy for intermediate 1. A closed shell or a doublet on the cluster can't stand for the slab's spin."], "states": {"about": "All of these are r²SCAN+rVV10's, unless a key names another method. An atom's number is its place in the cell, and a bonded neighbour is any atom within about 1.3 times the sum of the covalent radii, which at a saddle can be a mere contact. Energies count from the surface before the step, with any arriving gas far away. An imaginary wavenumber is from DFT's curvature along a direction that the optimiser's model gave, so its size is a lower limit. Stiff vibrations are the harmonic ones above 1300 cm⁻¹, of the atoms around the reacting bonds alone. Atoms' moments are Hirshfeld's. A slab's gap and edges are those of the whole thin slab at its k-points, surface states and underside included, so they aren't the material's own. The dipole is the whole cell's, and is positive where its positive end is on top.", "in_order": [{"state": "the surface before the step", "is": "a minimum", "lengths_Å": {"Si85–N99": 1.7}, "stiff_vibrations_per_cm": [3405], "bonded_neighbours_Å": {"Si85": "F157 1.61, N99 1.70, N94 1.71, N79 1.72", "N99": "H132 1.02, Si85 1.70, Si72 1.72"}, "bader_charges_e": {"Si85": 3.26, "N99": -2.03}, "gap_eV": {"r²SCAN+rVV10": 3.89, "HSE06-D3(BJ)": 4.37}, "band_edges_from_the_vacuum_eV": {"r²SCAN+rVV10": {"highest_filled": -4.42, "lowest_empty": -0.54}, "HSE06-D3(BJ)": {"highest_filled": -5.02, "lowest_empty": -0.65}}, "dipole_e_Å": 0.61, "angles_deg": {"Si85–N99–Si72": 126}}, {"state": "the arriving gas", "is": "an atom of H", "bonded_neighbours_Å": {"H158": "none"}, "bader_charges_e": {"H158": 0.0}, "moments_muB": {"molecule": 1.0, "H158": 1.0}}, {"state": "the path's start", "is": "a minimum", "energy_eV": -0.15, "lengths_Å": {"N99–H158": 3.21, "Si85–N99": 1.7}, "stiff_vibrations_per_cm": [3400], "bonded_neighbours_Å": {"Si85": "F157 1.61, N99 1.70, N94 1.71, N79 1.72", "N99": "H132 1.02, Si85 1.70, Si72 1.72", "H158": "none"}, "bader_charges_e": {"Si85": 3.26, "N99": -2.03, "H158": -0.05}, "moments_muB": {"cell": 1.0, "H158": 0.75}, "gap_eV": {"r²SCAN+rVV10": 2.51, "HSE06-D3(BJ)": 3.62}, "dipole_e_Å": 0.57}, {"state": "the saddle", "is": "a saddle", "energy_eV": 0.07, "lengths_Å": {"N99–H158": 3.22, "Si85–N99": 1.71}, "angles_deg": {"Si85–N99–H158": 141}, "imaginary_wavenumber_per_cm": 1222, "stiff_vibrations_per_cm": [3339], "bonded_neighbours_Å": {"Si85": "F157 1.61, N99 1.71, N94 1.71, N79 1.72", "N99": "H132 1.02, Si85 1.71, Si72 1.72", "H158": "none"}, "bader_charges_e": {"Si85": 3.26, "N99": -2.03, "H158": -0.1}, "moments_muB": {"cell": 1.0, "H158": 0.39, "N140": 0.19}, "gap_eV": {"r²SCAN+rVV10": 1.33, "HSE06-D3(BJ)": 1.55}, "dipole_e_Å": 0.26}, {"state": "intermediate 1", "is": "a minimum", "energy_eV": -0.24, "lengths_Å": {"N99–H158": 3.13, "Si85–N99": 1.72}, "stiff_vibrations_per_cm": [2895, 3286], "bonded_neighbours_Å": {"Si85": "F157 1.60, N94 1.71, N79 1.71, N99 1.72", "N99": "H132 1.03, Si85 1.72, Si72 1.73", "H158": "N140 1.04"}, "bader_charges_e": {"Si85": 3.26, "N99": -2.03, "H158": 0.25}, "moments_muB": {"cell": 1.0, "H144": 0.15, "H158": 0.13}, "gap_eV": {"r²SCAN+rVV10": 0.65, "HSE06-D3(BJ)": 0.63}, "dipole_e_Å": -0.49, "other_bonds_since_the_reactants": "N140–H158 formed"}, {"state": "the path's end", "is": "no minimum, but the point to which the atoms were dragged", "energy_eV": 0.83, "lengths_Å": {"N99–H158": 1.02, "Si85–N99": 2.42}, "other_bonds_since_the_reactants": "Si85–N100 formed"}]}, "structures": {"about": "Positions in Å of the reacting groups and the atoms that hold them, with the vacuum along +z. The minima and saddles are r²SCAN+rVV10's. The slab is periodic in its plane, so two bonded atoms may be printed a cell apart.", "the path's start": "Si72 -1.16 2.40 11.56; N79 1.97 1.39 11.54; Si85 1.54 2.23 12.97; N94 2.19 3.80 13.17; N99 -0.15 2.39 12.95; H132 -0.49 3.07 13.63; F157 2.03 1.41 14.26; H158 -2.30 3.38 15.12", "the saddle": "Si72 -1.16 2.41 11.56; N79 1.96 1.39 11.54; Si85 1.54 2.23 12.97; N94 2.19 3.80 13.16; N99 -0.16 2.40 12.97; H132 -0.47 3.13 13.62; F157 2.01 1.41 14.26; H158 -2.70 2.14 14.94"}, "notes_on_the_results": {"doubts": ["By intermediate 1, N140–H158 formed too. The equation doesn't show that, and the energies include it.", "The program warned of the electronic state or energy of intermediate 1 (density in vacuum).", "The program warned of the electronic state or energy of the path's end (density in vacuum)."]}, "run_times": ["r²SCAN+rVV10 relaxation, with the learned potential PET-MAD choosing the steps, 7 runs (157 to 158 atoms): 33 to 631 s each on 16 vCPUs (AMD EPYC, Intel Xeon 6975P-C).", "r²SCAN+rVV10 single point, with a search for lower electronic states, 11 runs (157 to 158 atoms): 48 to 560 s each on 16 vCPUs (AMD EPYC, Intel Xeon, Intel Xeon 6975P-C).", "search for the step's paths with the learned potential PET-MAD and D3(BJ) (158 atoms): 13,274 s on 16 vCPUs (AMD EPYC).", "starts for a second search with the learned potential PET-MAD and D3(BJ) (158 atoms): 541 s on 8 vCPUs (AMD EPYC).", "searches for saddles and their ends with a learned potential, and not DFT (158 atoms): 39 s on one shared H100.", "r²SCAN+rVV10 relaxation of a molecule in the DFT code, with the learned potential PET-MAD choosing the steps (1 atoms): 28 s on 8 vCPUs (AMD EPYC).", "r²SCAN+rVV10 single point of a molecule in the DFT code, with a search for lower electronic states (1 atoms): 33 s on 8 vCPUs (AMD EPYC).", "r²SCAN+rVV10 search for saddles and their ends in the DFT code, with the learned potential PET-MAD choosing the steps, 2 runs (158 atoms): 1,261 to 16,225 s each on 16 vCPUs (AMD EPYC, Intel Xeon 6975P-C).", "search for the lowest product with the learned potential PET-MAD and D3(BJ) (158 atoms): 491 s on 16 vCPUs (Intel Xeon).", "first guesses at the step's saddles with the learned potential PET-MAD and D3(BJ) (158 atoms): 359 s on 16 vCPUs (Intel Xeon).", "relaxations with a learned potential, and not DFT (158 atoms): 73 s on one shared H100.", "rev-vdW-DF2 single point of a molecule in the DFT code, with a search for lower electronic states (1 atoms): 14 s on 8 vCPUs (AMD EPYC).", "RPBE single point of a molecule in the DFT code, with a search for lower electronic states (1 atoms): 9 s on 8 vCPUs (AMD EPYC).", "HSE06-D3(BJ) single point of a molecule in the DFT code, with a search for lower electronic states (1 atoms): 10 s on 8 vCPUs (AMD EPYC).", "rev-vdW-DF2 single point, with a search for lower electronic states (157 atoms): 30 s on 16 vCPUs (AMD EPYC).", "RPBE single point, with a search for lower electronic states (157 atoms): 21 s on 16 vCPUs (AMD EPYC).", "HSE06-D3(BJ) single point, with a search for lower electronic states (157 atoms): 16 s on one H200.", "rev-vdW-DF2 single points on 3 structures in the DFT code, with a search for lower electronic states (158 atoms): 571 s on 16 vCPUs (Intel Xeon).", "RPBE single points on 3 structures in the DFT code, with a search for lower electronic states (158 atoms): 101 s on 16 vCPUs (AMD EPYC).", "HSE06-D3(BJ) single points on 3 structures in the DFT code, with a search for lower electronic states (158 atoms): 65 s on one H100.", "r²SCAN+rVV10 force constants by finite differences in the DFT code (1 atoms): 32 s on 8 vCPUs (AMD EPYC).", "r²SCAN+rVV10 force constants by finite differences in the DFT code, 4 runs (157 to 158 atoms): 254 to 2,951 s each on 16 vCPUs (AMD EPYC, Intel Xeon).", "search for open lines to the bond with the learned potential PET-MAD and D3(BJ) (158 atoms): 847 s on 16 vCPUs (AMD EPYC).", "r²SCAN+rVV10 search for a direct attack in the DFT code, with the learned potential PET-MAD choosing the steps, 5 runs (158 atoms): 1,931 to 4,226 s each on 16 vCPUs (AMD EPYC, Intel Xeon).", "search for an intact product with the learned potential PET-MAD and D3(BJ) (158 atoms): 1,316 s on 16 vCPUs (AMD EPYC).", "single points of a molecule or a capped cluster in HSE06-D3(BJ), ωB97M-V, r²SCAN+rVV10, in a triple-zeta basis, in the DFT code, 4 runs (1 to 22 atoms): 4 to 23 s each on 8 vCPUs (AMD EPYC).", "CCSD(T) of a molecule or a capped cluster in a triple-zeta basis, with MP2 in a quadruple-zeta one, in the DFT code, 3 runs (21 to 22 atoms): 114 to 2,587 s each on 16 vCPUs (AMD EPYC, Intel Xeon).", "CCSD(T) of a molecule or a capped cluster in a triple-zeta basis, with MP2 in a quadruple-zeta one, in the DFT code (1 atoms): 3 s on 8 vCPUs (AMD EPYC)."]}